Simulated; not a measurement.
{"formula": "RhSbO4", "space_group": "I4_1md", "property": "Bader charges", "method": {"name": "r²SCAN, with Bader's analysis of the density", "program": "our DFT code", "known_error": "In our tests on over 100 crystals, our DFT code's and VASP's mean charges of an element differed by 0.01 e in the median, and by about 0.3 e at most, in perchlorates, where our DFT code's match a calculation with all the electrons."}, "notes": ["Sites are numbered by element in the order of the structure's list, and are given only where an element's atoms differ by 0.05 e or more.", "A Bader charge is not an oxidation state: in a salt it's usually smaller, and in an alloy it also counts how the atoms share the space.", "Our own script averages the atoms' charges, and gives any maximum of the density on a bond between two like atoms of a non-metal or metalloid to those atoms.", "The values leave out spin–orbit coupling."], "caution": "The crystal's structure or ground state is in some doubt; see the notes after the results.", "values": {"mean_charges_e": {"Rh": 1.49, "Sb": 3.07, "O": -1.14}, "charges_of_unlike_sites_e": {"O1": -1.2, "O2": -1.08}, "mean_basin_volumes_Å3": {"Rh": 11.8, "Sb": 9.1, "O": 11.5}}, "structure": {"cell": {"a": 6.553, "c": 6.245}, "sites": [["Rh", "4a", 0, 0, 0], ["Sb", "4a", 0, 0, 0.4926], ["O", "8b", 0, 0.192, 0.7406], ["O", "8b", 0, 0.1924, 0.2511]], "relaxed_in": "r²SCAN", "starting_structure": "a calculated one from the Materials Project"}, "ground_state": {"method": "r²SCAN", "program": "our DFT code", "energy_above_hull_meV_per_atom": 0, "magnetic_order": "none"}, "notes_on_the_results": {"notes": ["The remaining notes are on the crystal's structure and ground state.", "An estimate puts this formula's other structure higher. It rests on a stored DFT result in our DFT code's r²SCAN+D4, shifted by a fit to the scale of our DFT code's r²SCAN. Only the shift depends on a structure that a learned potential relaxed.", "In our tests on compounds of Rh, Ir, Pd, Pt or Au with oxygen or a halogen, so narrow a gap in r²SCAN was typically 45 to 65% narrower than HSE06's, which may itself be too wide."]}, "run_times": {"this_property": ["Our DFT code, r²SCAN single point with Bader charges (12 atoms, 256 k-points): 17 s on 4 vCPUs (AMD EPYC)."]}}